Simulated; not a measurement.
{"formula": "BiInS2", "space_group": "R-3m", "property": "orbital make-up of the electronic states", "method": {"name": "r²SCAN+rVV10, with Löwdin's projections of the states", "program": "our DFT code", "known_error": "In our tests on 61 crystals, our DFT code and VASP agreed within 0.05 eV on a centre and 1 point on a share nine times in ten, but another choice of orbitals often changes a share by 10 to 60% of itself, and typically moves a centre by 0.1 eV, or by 0.3 for an early metal's d and 0.7 for a metal's p."}, "notes": ["Our DFT code projects the states on free atoms' orbitals, made orthogonal by Löwdin's method, and our own script averages over energy, so counts and shares are approximate.", "A shell's centre is the mean energy of the middle 80% of its filled states, over all its element's atoms, and its marks are the means around their 10% and 90% points. Its count includes its share of the bonds, so a formally empty shell has one too.", "Energies are from the Fermi level, and states are counted down to −17 eV. A shell may have gaps between its marks, so its centre is a mean and needn't be a level. Weight in a distant band can pull a mark far out, and the centre too.", "Densities of states are of both spins, and are converged to about 5%, except beside narrow peaks and in dips. Those at the Fermi level are averaged over about 0.1 eV, so beside a steep edge they take in its tail.", "The rest of the states lies in shells that aren't named, such as most elements' outer s, or in no orbital, as between the atoms.", "These states are calculated without spin–orbit coupling, which would split Bi 6p and In 5p."], "values": {"filled_shells": {"Bi 6s": {"electrons_per_atom": 2.0, "centre_eV": -10.8, "lower_mark_eV": -12.9, "upper_mark_eV": -6.4}, "Bi 6p": {"electrons_per_atom": 2.7, "centre_eV": -2.77, "lower_mark_eV": -7.4, "upper_mark_eV": -0.6}, "In 5s": {"electrons_per_atom": 0.9, "centre_eV": -7.08, "lower_mark_eV": -14.0, "upper_mark_eV": -4.1}, "In 5p": {"electrons_per_atom": 1.6, "centre_eV": null, "lower_mark_eV": null, "upper_mark_eV": -2.6}, "S 3p": {"electrons_per_atom": 4.7, "centre_eV": -3.29, "lower_mark_eV": -6.2, "upper_mark_eV": -1.6}}, "states_at_the_fermi_level_per_eV_per_atom": 0.13, "mean_states_per_eV_per_atom_in_ranges_from_the_fermi_level": {"−1.5 to 0 eV": 0.23, "−0.3 to 0 eV": 0.13, "0 to 0.3 eV": 0.13, "0 to 1.5 eV": 0.17}, "shares_at_the_fermi_level_percent": {"Bi 6p": 85, "S 3p": 7, "Bi 6s": 3, "In 5s": 2, "In 5p": 1, "the rest": 3}, "states_at_the_fermi_level_per_eV_per_atom_of_its_element": {"Bi 6s": 0.014, "Bi 6p": 0.45, "In 5s": 0.01, "In 5p": 0.006, "S 3p": 0.017}}, "structure": {"cell": {"a": 3.726, "c": 25.308}, "sites": [["Bi", "3a", 0, 0, 0], ["In", "3b", 0, 0, 0.5], ["S", "6c", 0, 0, 0.109]], "relaxed_in": "r²SCAN+rVV10", "starting_structure": "a calculated one from the Alexandria database"}, "ground_state": {"method": "r²SCAN+rVV10", "program": "our DFT code", "energy_above_hull_meV_per_atom": 30, "magnetic_order": "none"}, "notes_on_the_results": {"notes": ["Part of In 5p lies far down, among the s bands, which pull its lower mark down to −14.0 eV, and can pull its centre too, which comes out at −7.29 eV, so neither is given as a value.", "Within 1.5 eV of the Fermi level the density of states, per eV and atom and averaged over about 0.1 eV, is highest (0.99) at the lower end of that range. Within 1.5 eV of the Fermi level it is lowest (0.13) at −0.40 eV."]}, "run_times": {"this_property": ["Our DFT code, r²SCAN+rVV10 single point with density of states (4 atoms, 11×11×11 k-mesh, 20×20×20 k-mesh for the density of states): 13 s on 16 vCPUs (AMD EPYC)."]}}